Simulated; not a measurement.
{"formula": "Ca2Pt4CuSi3", "space_group": "P-4m2", "property": "plasma frequency and Fermi velocity", "method": {"name": "r²SCAN", "program": "The DFT code and BoltzTraP2 26.3.1", "known_error": "In our tests on 28 metals, its plasma frequencies missed the measured ones by 13% in the median and were mostly too high, most of all in the magnets Fe and FeSn, at 1.7 and 2.6 times the measured."}, "notes": ["BoltzTraP2 interpolated the bands from 720 irreducible k-points. The sums over the Fermi surface are at 300 K, without spin–orbit coupling. The plasma frequency is Drude's, unscreened. All electrons are taken to have one mean free path λ, which isn't calculated. Correlations that make electrons heavier are left out."], "values": {"plasma_frequency_eV": 4.66, "rms_fermi_velocity_1e5_m_per_s": 5.29, "resistivity_times_mean_free_path_1e-16_ohm_m2": 12.4, "lowest_plasma_frequency_eV": 3.47, "highest_plasma_frequency_eV": 5.16, "resistivity_times_mean_free_path_along_best_axis_1e-16_ohm_m2": 10.1, "resistivity_times_mean_free_path_along_worst_axis_1e-16_ohm_m2": 23.2}, "structure": {"cell": {"a": 4.177, "c": 9.962}, "sites": [["Ca", "2g", 0, 0.5, 0.258], ["Pt", "1a", 0, 0, 0], ["Pt", "1b", 0.5, 0.5, 0], ["Pt", "2g", 0, 0.5, 0.6344], ["Cu", "1c", 0.5, 0.5, 0.5], ["Si", "1d", 0, 0, 0.5], ["Si", "2g", 0, 0.5, 0.8697]], "relaxed_in": "r²SCAN", "starting_structure": "a calculated one from the Alexandria database"}, "ground_state": {"method": "r²SCAN", "program": "dft", "energy_above_hull_meV_per_atom": 12, "magnetic_order": "none"}, "notes_on_the_results": {"notes": ["The plasma frequency is 5.16 eV in the ab plane and 3.47 along c, with a root mean square of 4.66. On their own k-mesh, these sums have 0.52 states per eV and atom at the Fermi level.", "The resistivity times λ is 10.1 × 10⁻¹⁶ Ω m² in the ab plane and 23.2 along c, with a harmonic mean of 12.4."]}, "run_times": {"this_property": ["r²SCAN single point with band energies (10 atoms, 256 k-points, bands at 56 k-points): 27 s on 4 vCPUs (AMD EPYC).", "r²SCAN single point with band energies, 6 runs (10 atoms, 256 k-points): from 13 s (bands at 126 k-points) to 28 s (bands at 320 k-points) on 16 vCPUs (AMD EPYC), summing to 2.1 min.", "BoltzTraP2, band interpolation and Boltzmann transport, 4 runs (10 atoms, 8 bands): from 6 s (56 irreducible k-points) to 8 s (720 irreducible k-points) on 4 vCPUs (AMD EPYC), summing to 27 s.", "Together these used 37 vCPU-minutes."]}}